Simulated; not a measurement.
{"formula": "PbIn2Br6", "space_group": "R3", "property": "refractive index and optical absorption", "method": {"name": "r²SCAN+rVV10 by independent particles, moved to HSE06's gap, without excitons, local fields, phonons or spin–orbit coupling", "program": "dft", "known_error": "In our tests on 54 crystals with direct gaps over 1.2 eV, it missed the refractive index measured below the gap by 3% on average, while Abbe numbers were about a quarter too high, and absorption near the edge was often only half the measured."}, "notes": ["If p, d or f levels of Pb form a band edge, spin–orbit coupling mixes them, which can brighten a weak or forbidden transition, though not one that parity forbids.", "The onsets share the error of HSE06's gap. In our tests on 31 oxides and halides of Zn, Cd, Ga, In, Ge, Sn or Sb, HSE06's gap was nearly always narrower than the measured one, by 0.55 eV on average.", "In our tests on five halides of Tl or Pb, HSE06's gap with the coupling was 0.4 to 1.0 eV narrower than the measured one.", "Coordinates of k are in the reciprocal axes of the conventional cell.", "The remaining notes are on the crystal's structure and ground state.", "Without spin–orbit coupling, the gap in r²SCAN+rVV10 of a halide of Tl or Pb is typically about 10% too narrow."], "caution": "Some of these results are doubtful; see the notes after them.", "structure": {"cell": {"a": 7.402, "c": 18.314}, "sites": [["Pb", "3a", 0, 0, 0], ["In", "3a", 0, 0, 0.2066], ["In", "3a", 0, 0, 0.4799], ["Br", "9b", 0.0016, 0.5893, 0.9517], ["Br", "9b", 0.1057, 0.3431, 0.7809]], "relaxed_in": "r²SCAN+rVV10", "starting_structure": "a calculated one from the Alexandria database"}, "values": {"refractive_index_at_long_wavelengths": 2.15, "electronic_permittivity": 4.63, "refractive_index_at_589_nm": 2.25, "refractive_index_at_589_nm_by_polarisation": {"across c": 2.26, "along c": 2.24}, "birefringence_at_long_wavelengths": 0.019, "birefringence_at_589_nm": 0.024, "abbe_number": 15, "onset_of_direct_absorption_at_1_per_μm_eV": 3.24, "onset_above_band_gap_eV": 0.54, "onset_of_direct_absorption_at_10_per_μm_eV": 4.24, "direct_absorption_at_589_nm_per_μm": 0, "efficiency_of_an_ideal_solar_cell_0.5_μm_thick_by_direct_absorption_percent": 1.8}, "ground_state": {"method": "r²SCAN+rVV10", "program": "dft", "energy_above_hull_meV_per_atom": 30, "magnetic_order": "none"}, "notes_on_the_results": {"notes": ["Every transition is moved up by 0.57 eV, which makes the least direct gap 3.24 eV, as in HSE06. The band gap in HSE06 is 2.71 eV, and without phonons nothing is absorbed between the two.", "The transition across r²SCAN+rVV10's least direct gap, at a point near k = (0.11, 0.06, 0.06), is weak: its Kane energy 2|p|²/m is 0.19 eV, as a mean over polarisations (0.27 across c and 0.03 along c). The first transition at that point whose mean Kane energy is 1 eV or more lies 1.08 eV higher.", "Up to 10 eV, the mean ε₂, smoothed by 0.1 eV, has peaks of 0.51 at 3.5 eV, 9.0 at 5.6 eV and 4.0 at 8.2 eV.", "Sunlight (AM1.5G) offers 3.9 mA/cm² above the band gap of 2.71 eV, of which a film 500 nm thick on a mirror, with no reflection at its front, absorbs 0.8 by direct transitions. With only the radiative loss of a perfect absorber with that gap, a film's efficiency would be 1.8%. With so indirect a gap a real film also absorbs with a phonon's help, as silicon does, and could be far more efficient.", "Spin–orbit coupling, which is left out, narrows the least direct gap by 0.41 eV, and may move the onsets by as much. A solar cell's efficiency could be far from this one."]}, "run_times": {"this_property": ["HSE06 single point with band energies (9 atoms, 3×3×3 k-mesh, bands at 5 k-points): 23 s on 16 vCPUs (Intel Xeon).", "r²SCAN+rVV10 single point with independent-particle optics (9 atoms, 4×4×4 k-mesh, 92 bands, k·p interpolation between the k-points): 73 s on 4 vCPUs (Intel Xeon).", "r²SCAN+rVV10 single point with independent-particle optics (9 atoms, 4×4×4 k-mesh, 1 k-point for the optics, 22 empty bands): 53 s on 4 vCPUs (Intel Xeon).", "Together these used 15 vCPU-minutes."]}}